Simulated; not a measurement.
{"formula": "Nb6Mo5Ru", "space_group": "Immm", "property": "orbital make-up of the electronic states", "method": {"name": "r²SCAN, with Löwdin's projections of the states", "program": "our DFT code", "known_error": "In our tests on 61 crystals, our DFT code and VASP agreed within 0.05 eV on a centre and 1 point on a share nine times in ten, but another choice of orbitals often changes a share by 10 to 60% of itself, and typically moves a centre by 0.1 eV, or by 0.3 for an early metal's d and 0.7 for a metal's p."}, "notes": ["Our DFT code projects the states on free atoms' orbitals, made orthogonal by Löwdin's method, and our own script averages over energy, so counts and shares are approximate.", "A shell's centre is the mean energy of the middle 80% of its filled states, over all its element's atoms, and its marks are the means around their 10% and 90% points. Its count includes its share of the bonds, so a formally empty shell has one too.", "Energies are from the Fermi level, and states are counted down to −12 eV, or −17 for Nb 4d and Mo 4d. A shell may have gaps between its marks, so its centre is a mean and needn't be a level. Weight in a distant band can pull a mark far out, and the centre too.", "Densities of states are of both spins, and are converged to about 5%, except beside narrow peaks and in dips. Those at the Fermi level are averaged over about 0.1 eV, so beside a steep edge they take in its tail.", "The rest of the states lies in shells that aren't named, such as most elements' outer s, or in no orbital, as between the atoms. Most metals' empty p shells aren't projected on, so their neighbours' counts and shares take in part of that weight."], "values": {"filled_shells": {"Nb 4d": {"electrons_per_atom": 4.1, "centre_eV": -2.32, "lower_mark_eV": -4.1, "upper_mark_eV": -0.7}, "Mo 4d": {"electrons_per_atom": 5.3, "centre_eV": -2.11, "lower_mark_eV": -3.9, "upper_mark_eV": -0.6}, "Ru 4d": {"electrons_per_atom": 7.2, "centre_eV": -2.84, "lower_mark_eV": -4.1, "upper_mark_eV": -1.1}}, "states_at_the_fermi_level_per_eV_per_atom": 0.55, "mean_states_per_eV_per_atom_in_ranges_from_the_fermi_level": {"−1.5 to 0 eV": 1.14, "−0.3 to 0 eV": 0.61, "0 to 0.3 eV": 0.56, "0 to 1.5 eV": 0.59}, "shares_at_the_fermi_level_percent": {"Mo 4d": 44, "Nb 4d": 31, "Ru 4d": 8, "the rest": 17}, "states_at_the_fermi_level_per_eV_per_atom_of_its_element": {"Nb 4d": 0.34, "Mo 4d": 0.59, "Ru 4d": 0.52}}, "structure": {"cell": {"a": 4.538, "b": 6.415, "c": 13.621}, "sites": [["Nb", "4g", 0, 0.2498, 0], ["Nb", "8l", 0, 0.25, 0.3337], ["Mo", "2b", 0, 0.5, 0.5], ["Mo", "4i", 0, 0, 0.1666], ["Mo", "4j", 0.5, 0, 0.3346], ["Ru", "2c", 0.5, 0.5, 0]], "relaxed_in": "r²SCAN", "starting_structure": "a calculated one from the Alexandria database"}, "ground_state": {"method": "r²SCAN", "program": "our DFT code", "energy_above_hull_meV_per_atom": 0, "magnetic_order": "none"}, "notes_on_the_results": {"notes": ["Within 1.5 eV of the Fermi level the density of states, per eV and atom and averaged over about 0.1 eV, is highest (1.67) at −0.95 eV. Within 1.5 eV of the Fermi level it is lowest (0.37) at +0.60 eV."]}, "run_times": {"this_property": ["Our DFT code, r²SCAN single point with density of states (12 atoms, 8×8×8 k-mesh, 15×15×15 k-mesh for the density of states): 53 s on 16 vCPUs (AMD EPYC)."]}}